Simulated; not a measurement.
{"formula": "BaSiF", "space_group": "R-3m", "property": "band gap", "method": {"name": "HSE06, without phonons or spin–orbit coupling, but for the values that name the coupling", "program": "dft", "known_error": "In our tests on 27 semiconductors to which it gave under 1 eV, HSE06 missed the measured gap by 0.2 eV on average."}, "notes": ["The change that spin–orbit coupling makes to the gap is from HSE06 made self-consistent with it.", "Coordinates of k are in the reciprocal axes of the conventional cell."], "values": {"band_gap_eV": 0.39, "gap_type": "indirect", "valence_top_at": "zone-boundary point k = (0, 0, 1.5)", "conduction_bottom_at": "zone-boundary point k = (0, 0.5, 1)", "least_direct_gap_eV": 0.51, "least_direct_gap_at": "zone-boundary point k = (0, 0, 1.5)", "band_gap_with_spin_orbit_eV": 0.39, "least_direct_gap_with_spin_orbit_eV": 0.51}, "structure": {"cell": {"a": 4.173, "c": 27.485}, "sites": [["Ba", "6c", 0, 0, 0.0986], ["Si", "6c", 0, 0, 0.3482], ["F", "6c", 0, 0, 0.197]], "relaxed_in": "r²SCAN", "starting_structure": "a calculated one from the Alexandria database"}, "ground_state": {"method": "r²SCAN", "program": "dft", "energy_above_hull_meV_per_atom": 78, "band_gap_eV": 0.13, "magnetic_order": "none"}, "run_times": {"this_property": ["HSE06 single point with band energies, 2 runs (6 atoms, 121 k-points, bands at 3 k-points): 17 to 30 s each on 16 vCPUs (Intel Xeon).", "r²SCAN+SOC single point with band energies (6 atoms, 100 k-points, with a search for the band edges over many further k-points): 9 s on 16 vCPUs (Intel Xeon).", "HSE06+SOC single point with band energies, 2 runs (6 atoms, 121 k-points): 2.5 min (bands at 3 k-points) and 2.9 min (bands at 2 k-points) on 16 vCPUs (Intel Xeon).", "Together these used 1.7 vCPU-hours."]}}